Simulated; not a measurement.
{"series": "On the fivefold site of the (01-12) face of a trifluoride of corner-sharing octahedra, a metal atom takes 3 C₂H₅ in exchange for the surface's halide", "what_changes": "the compound", "about": "These values are gathered from the members' own records, and the series may have further members that aren't given here. A pair of members is compared in the methods that have both. The methods disagree on it if two put it in opposite orders, each by more than any stated margin, and it's otherwise too close to tell if one is within that margin. Signs are counted likewise. A percentage is null where the mean size is within the margin. Agreement between methods doesn't show that they're right.", "quantities": [{"quantity": "the energy of the whole removal from this site, in eV", "methods_and_checks": ["A model of a step in thermal atomic layer etching. Materials and reagents are varied systematically, so this pair needn't be a known or workable etch. Each value is the energy of its equation's right side less the left, so a large positive one is a very unfavourable step. What isn't in square brackets is a gas. Each gas is the one written molecule, though some would condense or form dimers, as those of Al and Ga do strongly. Plane-wave PAW DFT, with no zero-point terms. Learned potentials proposed the structures, r²SCAN+rVV10 converged them, and any other method is a single point on those. RPBE has no dispersion term, so can put a state that dispersion binds, as it does a large adsorbed molecule, far too high. This sort missed our check against the temperatures at which chlorosilanes and TiCl₄ begin to etch fluoride powders, which tests only an order. Over 17 cases, the energy of an atom's whole removal from one flat face in r²SCAN+rVV10 put 28 of 38 like pairs (74%) in the measured order, where the mark was 75% and chance gives 50%. Those cases rest on seven slabs, and no other ligand or sort of surface was tested. With two or more ligands on the atom, one search alone can miss a far lower form. "], "members": [{"member": "AlF₃", "note": "[surface] + 3 C₂H₆ → [vacancy] + Al(C₂H₅)₃ + 3 HF. In r²SCAN+rVV10 the vacancy can heal by 0.7 eV.", "r²SCAN+rVV10": 11.96, "HSE06-D3(BJ)": 11.1, "rev-vdW-DF2": 10.75, "RPBE": 9.23, "ωB97M-V": 11.54}, {"member": "GaF₃", "note": "[surface] + 3 C₂H₆ → [vacancy] + Ga(C₂H₅)₃ + 3 HF. In r²SCAN+rVV10 the vacancy can heal by 1.1 eV.", "r²SCAN+rVV10": 7.96, "HSE06-D3(BJ)": 7.12, "rev-vdW-DF2": 6.72, "RPBE": 5.44, "ωB97M-V": 7.55}], "agreement": {"margin": 0.03, "all methods but RPBE": {"on_each_member's_sign": {"agree": 2, "disagree": 0}, "on_each_pair's_order": {"agree": 1, "disagree": 0}}, "all methods": {"on_each_member's_sign": {"agree": 2, "disagree": 0}, "on_each_pair's_order": {"agree": 1, "disagree": 0}}, "HSE06-D3(BJ) against r²SCAN+rVV10": {"on_each_member's_sign": {"agree": 2, "disagree": 0}, "on_each_pair's_order": {"agree": 1, "disagree": 0}, "mean_difference": -0.85, "mean_absolute_difference_as_percent_of_the_mean_size": 8.5, "mean_absolute_difference_in_changes_between_members_as_percent_of_their_mean_size": 0.5}, "rev-vdW-DF2 against r²SCAN+rVV10": {"on_each_member's_sign": {"agree": 2, "disagree": 0}, "on_each_pair's_order": {"agree": 1, "disagree": 0}, "mean_difference": -1.23, "mean_absolute_difference_as_percent_of_the_mean_size": 12.3, "mean_absolute_difference_in_changes_between_members_as_percent_of_their_mean_size": 0.7}, "ωB97M-V against r²SCAN+rVV10": {"on_each_member's_sign": {"agree": 2, "disagree": 0}, "on_each_pair's_order": {"agree": 1, "disagree": 0}, "mean_difference": -0.415, "mean_absolute_difference_as_percent_of_the_mean_size": 4.2, "mean_absolute_difference_in_changes_between_members_as_percent_of_their_mean_size": 0.3}, "RPBE against r²SCAN+rVV10": {"on_each_member's_sign": {"agree": 2, "disagree": 0}, "on_each_pair's_order": {"agree": 1, "disagree": 0}, "mean_difference": -2.62, "mean_absolute_difference_as_percent_of_the_mean_size": 26.4, "mean_absolute_difference_in_changes_between_members_as_percent_of_their_mean_size": 5.3}}}, {"quantity": "the energy of the whole removal from the bulk crystal, in eV", "methods_and_checks": ["A model of a step in thermal atomic layer etching. Materials and reagents are varied systematically, so this pair needn't be a known or workable etch. Each value is the energy of its equation's right side less the left, so a large positive one is a very unfavourable step. What isn't in square brackets is a gas. Each gas is the one written molecule, though some would condense or form dimers, as those of Al and Ga do strongly. Plane-wave PAW DFT, with no zero-point terms. Learned potentials proposed the structures, r²SCAN+rVV10 converged them, and any other method is a single point on those. RPBE has no dispersion term, so can put a state that dispersion binds, as it does a large adsorbed molecule, far too high. This sort missed our check against the temperatures at which chlorosilanes and TiCl₄ begin to etch fluoride powders, which tests only an order. Over 17 cases, the energy of an atom's whole removal from one flat face in r²SCAN+rVV10 put 28 of 38 like pairs (74%) in the measured order, where the mark was 75% and chance gives 50%. Those cases rest on seven slabs, and no other ligand or sort of surface was tested. With two or more ligands on the atom, one search alone can miss a far lower form. "], "members": [{"member": "AlF₃", "note": "[Al's share of the crystal] + 3 C₂H₆ → Al(C₂H₅)₃ + 3 HF.", "r²SCAN+rVV10": 9.7, "HSE06-D3(BJ)": 9.01, "rev-vdW-DF2": 8.82, "RPBE": 7.81, "ωB97M-V": 9.33}, {"member": "GaF₃", "note": "[Ga's share of the crystal] + 3 C₂H₆ → Ga(C₂H₅)₃ + 3 HF.", "r²SCAN+rVV10": 6.13, "HSE06-D3(BJ)": 5.42, "rev-vdW-DF2": 5.2, "RPBE": 4.3, "ωB97M-V": 5.75}], "agreement": {"margin": 0.03, "all methods but RPBE": {"on_each_member's_sign": {"agree": 2, "disagree": 0}, "on_each_pair's_order": {"agree": 1, "disagree": 0}}, "all methods": {"on_each_member's_sign": {"agree": 2, "disagree": 0}, "on_each_pair's_order": {"agree": 1, "disagree": 0}}, "HSE06-D3(BJ) against r²SCAN+rVV10": {"on_each_member's_sign": {"agree": 2, "disagree": 0}, "on_each_pair's_order": {"agree": 1, "disagree": 0}, "mean_difference": -0.7, "mean_absolute_difference_as_percent_of_the_mean_size": 8.8, "mean_absolute_difference_in_changes_between_members_as_percent_of_their_mean_size": 0.6}, "rev-vdW-DF2 against r²SCAN+rVV10": {"on_each_member's_sign": {"agree": 2, "disagree": 0}, "on_each_pair's_order": {"agree": 1, "disagree": 0}, "mean_difference": -0.905, "mean_absolute_difference_as_percent_of_the_mean_size": 11.4, "mean_absolute_difference_in_changes_between_members_as_percent_of_their_mean_size": 1.4}, "ωB97M-V against r²SCAN+rVV10": {"on_each_member's_sign": {"agree": 2, "disagree": 0}, "on_each_pair's_order": {"agree": 1, "disagree": 0}, "mean_difference": -0.375, "mean_absolute_difference_as_percent_of_the_mean_size": 4.7, "mean_absolute_difference_in_changes_between_members_as_percent_of_their_mean_size": 0.3}, "RPBE against r²SCAN+rVV10": {"on_each_member's_sign": {"agree": 2, "disagree": 0}, "on_each_pair's_order": {"agree": 1, "disagree": 0}, "mean_difference": -1.86, "mean_absolute_difference_as_percent_of_the_mean_size": 23.5, "mean_absolute_difference_in_changes_between_members_as_percent_of_their_mean_size": 1.7}}}, {"quantity": "the energy of the whole removal from this site by that reagent, in eV", "methods_and_checks": ["A model of a step in thermal atomic layer etching. Materials and reagents are varied systematically, so this pair needn't be a known or workable etch. Each value is the energy of its equation's right side less the left, so a large positive one is a very unfavourable step. What isn't in square brackets is a gas. Each gas is the one written molecule, though some would condense or form dimers, as those of Al and Ga do strongly. Plane-wave PAW DFT, with no zero-point terms. Learned potentials proposed the structures, r²SCAN+rVV10 converged them, and any other method is a single point on those. RPBE has no dispersion term, so can put a state that dispersion binds, as it does a large adsorbed molecule, far too high. This sort missed our check against the temperatures at which chlorosilanes and TiCl₄ begin to etch fluoride powders, which tests only an order. Over 17 cases, the energy of an atom's whole removal from one flat face in r²SCAN+rVV10 put 28 of 38 like pairs (74%) in the measured order, where the mark was 75% and chance gives 50%. Those cases rest on seven slabs, and no other ligand or sort of surface was tested. With two or more ligands on the atom, one search alone can miss a far lower form. "], "members": [{"member": "AlF₃", "note": "[surface] + 3 Zn(C₂H₅)₂ → [vacancy] + Al(C₂H₅)₃ + 3 ZnF(C₂H₅). In r²SCAN+rVV10 the vacancy can heal by 0.7 eV.", "r²SCAN+rVV10": 8.01, "HSE06-D3(BJ)": 7.45, "rev-vdW-DF2": 6.95, "RPBE": 5.38, "ωB97M-V": 7.76}, {"member": "GaF₃", "note": "[surface] + 3 Zn(C₂H₅)₂ → [vacancy] + Ga(C₂H₅)₃ + 3 ZnF(C₂H₅). In r²SCAN+rVV10 the vacancy can heal by 1.1 eV.", "r²SCAN+rVV10": 4.0, "HSE06-D3(BJ)": 3.47, "rev-vdW-DF2": 2.92, "RPBE": 1.6, "ωB97M-V": 3.76}], "agreement": {"margin": 0.03, "all methods but RPBE": {"on_each_member's_sign": {"agree": 2, "disagree": 0}, "on_each_pair's_order": {"agree": 1, "disagree": 0}}, "all methods": {"on_each_member's_sign": {"agree": 2, "disagree": 0}, "on_each_pair's_order": {"agree": 1, "disagree": 0}}, "HSE06-D3(BJ) against r²SCAN+rVV10": {"on_each_member's_sign": {"agree": 2, "disagree": 0}, "on_each_pair's_order": {"agree": 1, "disagree": 0}, "mean_difference": -0.545, "mean_absolute_difference_as_percent_of_the_mean_size": 9.1, "mean_absolute_difference_in_changes_between_members_as_percent_of_their_mean_size": 0.7}, "rev-vdW-DF2 against r²SCAN+rVV10": {"on_each_member's_sign": {"agree": 2, "disagree": 0}, "on_each_pair's_order": {"agree": 1, "disagree": 0}, "mean_difference": -1.07, "mean_absolute_difference_as_percent_of_the_mean_size": 17.8, "mean_absolute_difference_in_changes_between_members_as_percent_of_their_mean_size": 0.5}, "ωB97M-V against r²SCAN+rVV10": {"on_each_member's_sign": {"agree": 2, "disagree": 0}, "on_each_pair's_order": {"agree": 1, "disagree": 0}, "mean_difference": -0.245, "mean_absolute_difference_as_percent_of_the_mean_size": 4.1, "mean_absolute_difference_in_changes_between_members_as_percent_of_their_mean_size": 0.2}, "RPBE against r²SCAN+rVV10": {"on_each_member's_sign": {"agree": 2, "disagree": 0}, "on_each_pair's_order": {"agree": 1, "disagree": 0}, "mean_difference": -2.51, "mean_absolute_difference_as_percent_of_the_mean_size": 41.9, "mean_absolute_difference_in_changes_between_members_as_percent_of_their_mean_size": 5.7}}}]}